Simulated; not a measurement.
{"formula": "YSc2ZrO", "space_group": "P4/mmm", "property": "magnetic ground state among collinear orders", "method": {"name": "r²SCAN", "program": "dft", "known_error": "On metals with no moment on V to Ni or in an f shell in our tests, it told rightly whether a magnet has a net moment or is an antiferromagnet in 4 of 7, gave moments to 7 of 18 that have no magnetic order, and made weak magnets' moments several times too large. Its competing phases and elements may have used any of our builds. Put on one zero, their energies agreed within 0.13 meV per atom in nine of ten, but about one magnetic run in fifty ended in another state."}, "notes": ["The moments are spins alone, and a site's is that within a sphere whose radius is about 0.4 of its atom's shortest bond.", "r²SCAN can give a metal moments that are too large, or that the real one lacks, and can choose the wrong order."], "caution": "Some of these results are doubtful; see the notes after them.", "values": {"magnetic_order": "ferromagnetic", "kind_of_order_is_decided_in_this_method": true, "net_moment_μB_per_formula_unit": 1.07, "magnetisation_T": 0.12, "site_moments_μB": {"Sc": [0.16, 0.1, 0.04], "Zr": [1.06, -0.45]}, "spin_polarisation_at_fermi_level_percent": -7, "list_of_orders": [{"order": "parallel spins (0.3 to 0.8 μB on Zr)", "energy_meV_per_magnetic_atom": -29}, {"order": "parallel spins (0.2 to 0.7 μB on Zr)", "energy_meV_per_magnetic_atom": -21}, {"order": "spins opposed in half of the Zr–Zr pairs at 4.44 Å, all at 5.02 Å and half at 6.28 Å (0.5 μB on Zr)", "energy_meV_per_magnetic_atom": -3.7}, {"order": "parallel spins (0.3 μB on Zr)", "energy_meV_per_magnetic_atom": 0}]}, "structure": {"cell": {"a": 4.476, "c": 5.003}, "sites": [["Y", "1a", 0, 0, 0], ["Sc", "2e", 0, 0.5, 0.5], ["Zr", "1c", 0.5, 0.5, 0], ["O", "1b", 0, 0, 0.5]], "relaxed_in": "r²SCAN", "starting_structure": "a calculated one from the Alexandria database"}, "ground_state": {"method": "r²SCAN", "program": "dft", "energy_above_hull_meV_per_atom": 123}, "notes_on_the_results": {"notes": ["By their coarse meshes of k-points, the list's energies can be several meV off.", "The polarisation is averaged over about 0.1 eV, and is negative since it favours the minority spin.", "The opposed moments on Zr are too small to count in the order's name, and over 0.5 μB they would make it ferrimagnetic.", "This is the lowest state found from eight collinear starts. The list's distances and energies, per magnetic atom, are from rougher runs with fewer k-points, on the structure relaxed from parallel spins. With the full k-points, and relaxed only where that promised a gain, the best other state of short period (spins opposed in none of the pairs at 4.44 Å, all at 5.02 Å and none at 6.28 Å) lies 73 meV per magnetic atom higher. An order that turns over less often, as with two layers up and two down, or unevenly, as with one spin in four, lies closer to parallel spins, at +47 meV per magnetic atom with the full k-points, but isn't counted as the best other state. The list leaves out further states, from +11.7 up. The atoms that count as magnetic here are half of the Zr.", "In its magnetic order, a distortion shifts atoms by up to 0.07 Å, which is averaged out in the structure that is given."]}}